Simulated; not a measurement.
{"formula": "TlBiCoF6", "space_group": "P3", "property": "relaxed structure and formation energy", "method": {"name": "r²SCAN+U (U = 2.3 eV on Co)", "program": "dft", "known_error": "On oxides and halides with a U in our tests, it missed measured formation enthalpies by 0.03 eV per atom and volumes by 1% on average. Its competing phases and elements may have used any of our builds. Put on one zero, their energies agreed within 0.13 meV per atom in nine of ten, but about one magnetic run in fifty ended in another state."}, "notes": ["A learned potential took the relaxation's first steps, and DFT finished it. No distortion of lower symmetry was looked for, except any that an order of spins or orbitals brings, so the crystal may be unstable against one.", "The values with spin–orbit coupling rest on a further run, with no atom moved and the spins started along c. All the others leave it out. In our tests on four compounds of Pb, formation energies lay 0.12 eV per atom below measured enthalpies on average without the coupling, and 0.03 below with it.", "The hull is built from a list of measured and predicted phases of these elements, in the same method. Most of those were relaxed by a learned potential and then loosely by DFT, which in a few left the potential's cell as it was.", "The energies of the metals with a U, and of O₂, F₂ and Cl₂, each have a shift that is fitted to measured formation enthalpies.", "In our tests on fluorides of Cr and Co, the method favoured the metal's higher valence by about 0.2 eV per metal atom, which bears on the energy above the hull.", "A label such as F1 counts that element's sites, in the structure's order.", "Our list of phases has no other structure of this formula, so none was compared.", "In our tests on five chlorides and bromides, the gap in r²SCAN with a U was up to 1.5 eV too narrow. We have tested no fluoride, whose gap may be several eV too narrow.", "With spin–orbit coupling a gap in r²SCAN+U is usually too narrow, so it needn't be nearer the real one than the gap without.", "r²SCAN+U can choose the wrong magnetic order, or give one to a crystal that really has none."], "caution": "Some of these results are doubtful; see the notes after them.", "values": {"formation_energy_eV_per_atom": -2.325, "energy_above_hull_meV_per_atom": 72, "band_gap_eV": 3.84, "gap_is_direct": false, "least_direct_gap_eV": 3.94, "density_g_per_cm3": 6.45, "volume_Å3_per_atom": 16.78, "magnetic_order": "ferromagnetic", "kind_of_order_is_decided_in_this_method": false, "net_moment_μB_per_formula_unit": 3.0, "formation_energy_with_spin_orbit_eV_per_atom": -2.241, "band_gap_with_spin_orbit_eV": 3.3, "dimensions_of_bonding": 3, "is_polar": true, "nearest_neighbours_Å": {"Co–F": 2.03, "Bi–F": 2.2, "Tl–F": 2.71}, "neighbours": {"Tl": "6 F (3 at 2.71 and 3 at 2.76 Å) [TlF₆ octahedron, angles 72 to 105°]", "Bi": "6 F (3 at 2.20 and 3 at 2.36 Å)", "Co": "6 F (3 at 2.03 and 3 at 2.08 Å) [CoF₆ octahedron, angles 77 to 99°]", "F1": "1 Co at 2.08 Å, 1 Bi at 2.20 Å (Co–F–Bi 105°) and 1 Tl at 2.76 Å", "F2": "1 Co at 2.03 Å, 1 Bi at 2.36 Å (Co–F–Bi 101°) and 1 Tl at 2.71 Å"}, "shortest_distances_of_other_pairs_Å": {"Bi–Co": 3.4, "Tl–Co": 3.97}, "lowest_mixture_of_other_formulas": [{"formula": "TlBi3F10", "space_group": "Fm-3m", "share_of_atoms": 0.518, "formation_energy_eV_per_atom": -2.539, "structure_is_from": "the Materials Project"}, {"formula": "TlCoF3", "space_group": "Pm-3m", "share_of_atoms": 0.37, "formation_energy_eV_per_atom": -2.211, "structure_is_from": "the Materials Project"}, {"formula": "CoF2", "space_group": "P4_2/mnm", "share_of_atoms": 0.111, "formation_energy_eV_per_atom": -2.363, "structure_is_from": "the Materials Project"}], "energy_above_that_mixture_meV_per_atom": 72}, "structure": {"cell": {"a": 5.82, "c": 5.147}, "sites": [["Tl", "1a", 0, 0, 0], ["Bi", "1b", "1/3", "2/3", 0.4964], ["Co", "1c", "2/3", "1/3", 0.5907], ["F", "3d", 0.0204, 0.5763, 0.7852], ["F", "3d", 0.3453, 0.0655, 0.3862]], "relaxed_in": "r²SCAN+U (U = 2.3 eV on Co)", "before_relaxation": {"source": "a calculated one from the Alexandria database", "space_group": "P3", "cell": {"a": 5.908, "c": 5.486}, "sites": [["Tl", "1a", 0, 0, 0], ["Bi", "1b", "1/3", "2/3", 0.4894], ["Co", "1c", "2/3", "1/3", 0.5502], ["F", "3d", 0.0057, 0.5865, 0.7459], ["F", "3d", 0.36, 0.0536, 0.3488]]}}, "notes_on_the_results": {"notes": ["Another state ties with parallel spins, which are shown by convention.", "The lowest orders that were compared lie within 1 meV per magnetic atom of each other, so in this method the crystal would order only below about 10 K, if at all, unless other pairs of spins couple more strongly.", "Through its 6 F, Tl shares corners with 6 Bi and 6 Co. Through its 6 F, Bi shares edges with 3 Co, and corners with 6 Tl. Through its 6 F, Co shares edges with 3 Bi, and corners with 6 Tl.", "The formation energy is relative to hcp Tl, rhombohedral Bi, Co's fitted energy and F₂'s fitted energy.", "The magnetic order is undecided, since the lowest states are too close to rank with confidence.", "The gap depends on the order: in r²SCAN+U and on the same k-points, another state, with opposed spins and no net moment, has a gap that is 0.10 eV wider.", "Occupations of the d shells' natural orbitals, out of 1 for each spin, with U = 2.3 eV on Co: Co, majority 1.00 × 5 and minority 1.00 × 2, 0.09 × 2, 0.03.", "The electrons with a U may settle in several states, and this is the lowest that a search found in this cell.", "The band gap is indirect, from M to Γ. Both edges of the gap belong to the minority spin. The least direct gap within one spin lies at M."]}, "run_times": {"relaxation_and_ground_state": ["The learned potential PET-OMat, first guess at the structure, which DFT may not use (9 atoms): 8 s on 4 vCPUs (AMD EPYC).", "r²SCAN+U single point, 8 runs: from 9 s (9 atoms, 4×4×4 k-mesh, spin-polarised) to 23 s (18 atoms, 32 k-points, spin-polarised, light settings) on 4 vCPUs (Intel Xeon), summing to 1.9 min.", "r²SCAN+U single point, 2 runs (18 atoms, 32 k-points, spin-polarised, light settings): 12 to 15 s each on 16 vCPUs (Intel Xeon).", "r²SCAN+U search for the lowest filling of the orbitals, 2 runs (9 atoms, 18 k-points, spin-polarised, light settings): 14 to 31 s each on 4 vCPUs (Intel Xeon).", "r²SCAN+U relaxation, 5 runs (spin-polarised): from 8 s (9 atoms, 324 k-points, 2 steps) to 81 s (18 atoms, 192 k-points, 2 steps) on 16 vCPUs, summing to 2.4 min.", "r²SCAN+U single point with band energies, 3 runs (9 atoms, 384 k-points, spin-polarised): from 9 s (bands at 36 k-points) to 22 s (bands at 21 k-points) on 16 vCPUs, summing to 42 s.", "r²SCAN+U single point with band energies (9 atoms, 4×4×4 k-mesh, bands at 15 k-points, spin-polarised): 19 s on 4 vCPUs (Intel Xeon).", "r²SCAN+U+SOC single point with band energies, 2 runs (9 atoms, 4×4×4 k-mesh): 7 s (bands at 15 k-points) and 19 s (with a search for the band edges over many further k-points) on 16 vCPUs.", "Together these used 76 vCPU-minutes."]}}